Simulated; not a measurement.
{"formula": "Ta2VPt", "space_group": "Ama2", "property": "relaxed structure and formation energy", "method": {"name": "r²SCAN", "program": "our DFT code", "known_error": "On magnetic metals in our tests, it missed measured formation enthalpies by 0.08 eV per atom and volumes by 2% on average. Its competing phases and elements may have used any of our builds. Put on one zero, their energies agreed within 0.13 meV per atom in nine of ten, but about one magnetic run in fifty ended in another state."}, "notes": ["A learned potential took the relaxation's first steps, and DFT finished it. No distortion of lower symmetry was looked for, except any that an order of spins or orbitals brings, so the crystal may be unstable against one.", "The values with spin–orbit coupling rest on a further run, with no atom moved and the spins started along c. All the others leave it out. In our tests on six compounds, our DFT code and VASP differed by 0.01 eV per atom on average in the coupling's effect on the formation energy.", "The hull is built from a list of measured and predicted phases of these elements, in the same method. Most of those were relaxed by a learned potential and then loosely by DFT, which in a few left the potential's cell as it was.", "In our tests the cohesive energies of 22 transition metals missed by 0.4 eV per atom on average, and a compound carries its elements' errors in proportion.", "The states at the Fermi level are averaged over about 0.1 eV.", "A label such as Ta1 counts that element's sites, in the structure's order.", "The formation energy is relative to bcc Ta, bcc V and fcc Pt.", "Our list of phases has no other structure of this formula, so none was compared.", "r²SCAN can give a metal moments that are too large, or that the real one lacks, and can choose the wrong order."], "caution": "Some of these results are doubtful; see the notes after them.", "values": {"formation_energy_eV_per_atom": -0.46, "energy_above_hull_meV_per_atom": 10, "cohesive_energy_eV_per_atom": 7.03, "band_gap_eV": 0.0, "states_at_fermi_level_per_eV_per_atom": 0.82, "unenhanced_sommerfeld_coefficient_mJ_per_K2_per_mol_of_atoms": 1.93, "density_g_per_cm3": 15.58, "volume_Å3_per_atom": 16.2, "magnetic_order": "antiferromagnetic", "kind_of_order_is_decided_in_this_method": false, "net_moment_μB_per_formula_unit": 0.0, "formation_energy_with_spin_orbit_eV_per_atom": -0.476, "band_gap_with_spin_orbit_eV": 0.0, "states_at_fermi_level_with_spin_orbit_per_eV_per_atom": 0.83, "dimensions_of_bonding": 3, "is_polar": true, "nearest_neighbours_Å": {"Ta–V": 2.51, "Ta–Ta": 2.56, "Ta–Pt": 2.79}, "neighbours": {"Ta1": "6 Ta (2 at 2.56, 2 at 3.07 and 2 at 3.16 Å), 4 Pt (2 at 2.80 and 2 at 2.84 Å) and 4 V (2 at 3.00 and 2 at 3.13 Å)", "Ta2": "4 V (1 at 2.51, 1 at 2.52 and 2 at 3.11 Å), 4 Pt (1 at 2.79, 1 at 2.81 and 2 at 2.85 Å) and 6 Ta (2 at 3.07, 2 at 3.13 and 2 at 3.16 Å)", "V": "8 Ta (2 at 2.51 to 2.52 and 6 at 3.00 to 3.13 Å), 4 Pt (1 at 2.82, 1 at 2.84 and 2 at 2.85 Å) and 2 V at 3.11 Å", "Pt": "8 Ta at 2.79 to 2.85 Å and 4 V (1 at 2.82, 1 at 2.84 and 2 at 2.85 Å) [icosahedron]"}, "lowest_mixture_of_other_formulas": [{"formula": "Ta3Pt", "space_group": "Pm-3n", "share_of_atoms": 0.667, "formation_energy_eV_per_atom": -0.46, "structure_is_by_analogy": true}, {"formula": "V3Pt", "space_group": "Pm-3n", "share_of_atoms": 0.333, "formation_energy_eV_per_atom": -0.492, "structure_is_from": "the Materials Project"}], "energy_above_that_mixture_meV_per_atom": 10}, "structure": {"cell": {"a": 5.113, "b": 7.153, "c": 7.088}, "sites": [["Ta", "4a", 0, 0, 0], ["Ta", "4b", 0.25, 0.1259, 0.3869], ["V", "4b", 0.25, 0.3757, 0.1374], ["Pt", "4b", 0.25, 0.2538, 0.7585]], "relaxed_in": "r²SCAN", "before_relaxation": {"source": "a calculated one from the Open Quantum Materials Database", "space_group": "Ama2", "cell": {"a": 5.128, "b": 7.144, "c": 7.115}, "sites": [["Ta", "4a", 0, 0, 0], ["Ta", "4b", 0.25, 0.1252, 0.3834], ["V", "4b", 0.25, 0.3758, 0.1342], ["Pt", "4b", 0.25, 0.2496, 0.7553]]}}, "notes_on_the_results": {"notes": ["The magnetic order is undecided, since the lowest states are too close to rank with confidence."]}, "run_times": {"relaxation_and_ground_state": ["The learned potential PET-OMat, first guess at the structure, which DFT may not use (8 atoms): 7 s on 4 vCPUs (Intel Xeon).", "Our DFT code, r²SCAN single point, 5 runs (8 atoms): from 14 s (320 k-points, light settings) to 27 s (400 k-points, spin-polarised, light settings) on 4 vCPUs (AMD EPYC), summing to 1.8 min.", "Our DFT code, r²SCAN single point, 11 runs (spin-polarised): from 14 s (8 atoms, 320 k-points, light settings) to 48 s (32 atoms, 80 k-points, light settings) on 16 vCPUs (AMD EPYC), summing to 4.7 min.", "Our DFT code, r²SCAN relaxation, 2 runs (8 atoms, 288 k-points, spin-polarised, 5 steps): 20 to 31 s each on 16 vCPUs (AMD EPYC).", "Our DFT code, r²SCAN single point with band energies (8 atoms, 700 k-points, bands at 474 k-points, spin-polarised): 42 s on 16 vCPUs (AMD EPYC).", "Our DFT code, r²SCAN single point with density of states (8 atoms, 128 k-points, 1,024-point k-mesh for the density of states, spin-polarised): 25 s on 16 vCPUs (AMD EPYC).", "Our DFT code, r²SCAN+SOC single point with density of states (8 atoms, 128 k-points, 1,024-point k-mesh for the density of states): 46 s on 16 vCPUs (AMD EPYC).", "Together these used 2.1 vCPU-hours."]}}